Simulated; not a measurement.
{"formula": "Cs2PbCl3F", "space_group": "Immm", "property": "refractive index and optical absorption", "method": {"name": "r²SCAN+rVV10 by independent particles, moved to HSE06's gap, without excitons, local fields, phonons or spin–orbit coupling", "program": "dft", "known_error": "In our tests on 54 crystals with direct gaps over 1.2 eV, it missed the refractive index measured below the gap by 3% on average, while Abbe numbers were about a quarter too high, and absorption near the edge was often only half the measured."}, "notes": ["If p, d or f levels of Pb form a band edge, spin–orbit coupling mixes them, which can shrink the spread between polarisations.", "The onsets share the error of HSE06's gap. In our tests on 56 compounds of Tl, Pb or Bi, HSE06 without spin–orbit coupling missed the measured gap by 0.5 eV on average, and was usually too wide.", "If this is a halide perovskite, its gap with the coupling is far too narrow: in our tests by 0.5 eV with germanium, and in static cubic cells by 1.1 to 2.1 with tin and 1.5 with lead.", "Coordinates of k are in the reciprocal axes of the conventional cell.", "The remaining notes are on the crystal's structure and ground state.", "Without spin–orbit coupling, the gap in r²SCAN+rVV10 of a halide of Tl or Pb is typically about 10% too narrow.", "With spin–orbit coupling a gap in r²SCAN+rVV10 is usually too narrow, so it needn't be nearer the real one than the gap without."], "caution": "Some of these results are doubtful; see the notes after them.", "values": {"refractive_index_at_long_wavelengths": 1.75, "electronic_permittivity": 3.06, "refractive_index_at_589_nm": 1.8, "refractive_index_at_589_nm_by_polarisation": {"along a": 1.7, "along b": 1.88, "along c": 1.81}, "birefringence_at_long_wavelengths": 0.136, "birefringence_at_589_nm": 0.171, "abbe_number": 21, "onset_of_direct_absorption_at_1_per_μm_eV": 3.72, "onset_above_band_gap_eV": 0.0, "onset_of_direct_absorption_at_10_per_μm_eV": 4.53, "direct_absorption_at_589_nm_per_μm": 0, "efficiency_of_an_ideal_solar_cell_0.5_μm_thick_by_direct_absorption_percent": 0.5}, "structure": {"cell": {"a": 4.747, "b": 5.629, "c": 17.762}, "sites": [["Cs", "4i", 0, 0, 0.3554], ["Pb", "2a", 0, 0, 0], ["Cl", "2d", 0.5, 0, 0.5], ["Cl", "4i", 0, 0, 0.1638], ["F", "2b", 0, 0.5, 0.5]], "relaxed_in": "r²SCAN+rVV10", "starting_structure": "a calculated one from the Alexandria database"}, "ground_state": {"method": "r²SCAN+rVV10", "program": "dft", "energy_above_hull_meV_per_atom": 59, "magnetic_order": "none"}, "notes_on_the_results": {"notes": ["Every transition is moved up by 0.52 eV, which makes the least direct gap 3.72 eV, as in HSE06. That is also its band gap.", "The transition across r²SCAN+rVV10's least direct gap, at the zone-boundary point k = (0.5, 0.5, 0), is allowed: its Kane energy 2|p|²/m is 3.83 eV, as a mean over polarisations (0.78 along a, 11 along b and 0.00 along c).", "Some polarisation reaches 1 per μm at 3.72 eV, and at 4.55 eV all of them do, a spread of 0.83 eV. By axis, it is first reached at 3.87 eV along a, 3.72 eV along b and 4.55 eV along c.", "Up to 11 eV, the mean ε₂, smoothed by 0.1 eV, has 5 peaks, of which the lowest in energy and the most prominent are 1.5 at 4.9 eV, 3.1 at 6.3 eV, 3.0 at 7.0 eV and 2.7 at 9.5 eV.", "Spin–orbit coupling, which is left out, narrows the least direct gap by 0.84 eV, and may move the onsets by as much. A solar cell's efficiency could be far from this one."]}, "run_times": {"this_property": ["HSE06 single point with band energies (7 atoms, 32 k-points, bands at 2 k-points): 10 s on 16 vCPUs (Intel Xeon).", "r²SCAN+rVV10 single point with independent-particle optics (7 atoms, 72 k-points, 72 bands, k·p interpolation between the k-points): 32 s on 4 vCPUs (Intel Xeon).", "r²SCAN+rVV10 single point with independent-particle optics (7 atoms, 72 k-points, 1 k-point for the optics, 18 empty bands): 21 s on 4 vCPUs (Intel Xeon).", "Together these used 6.2 vCPU-minutes."]}}